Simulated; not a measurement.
{"formula": "EuOs4Sb12", "space_group": "Im-3", "property": "formation and cohesive energy", "units": {"formation energy": "eV per atom", "cohesive energy": "eV per atom"}, "notes": ["These energies are for 0 K, without zero-point motion, and without spin–orbit coupling unless their method names it.", "The starting structure is a calculated one from the Materials Project, with 17 atoms in the primitive cell.", "Each ground state has the lowest of a few collinear magnetic orders, which needn't be the real crystal's.", "A method without structure_from relaxed the crystal itself. Its time sums all of its runs on this crystal, with any search of magnetic orders. A method with structure_from starts from that ground state, whose runs its time leaves out, and so does one with relaxed_again_from, which then relaxes the crystal by its own method. Runs on elements and free atoms, which many crystals share, are mostly left out too. Machines differ, so like runs' times can differ severalfold. K-points are counted before symmetry."], "calculated": {"the local density approximation": [{"method": "LDA", "program": "our DFT code", "notes": ["Its PAW files were made for PBE, and in tests two programs' LDA formation energies typically differed by 0.01 eV per atom, and by 0.02 in oxides."], "values": {"formation energy": -0.169}, "magnetic_order": "ferromagnetic", "vCPU_hours": 0.57, "longest_run": "Our DFT code, LDA single point (34 atoms, 64 k-points, spin-polarised, light settings): 37 s on 16 vCPUs (AMD EPYC)"}], "GGAs": [{"method": "BLYP", "program": "our DFT code", "values": {"formation energy": -0.051}, "magnetic_order": "ferromagnetic", "vCPU_hours": 1.1, "longest_run": "Our DFT code, BLYP single point (34 atoms, 64 k-points, spin-polarised, light settings): 92 s on 16 vCPUs (AMD EPYC)"}, {"method": "PBE", "program": "our DFT code", "values": {"formation energy": -0.132}, "magnetic_order": "ferromagnetic", "vCPU_hours": 0.99, "longest_run": "Our DFT code, PBE single point (68 atoms, 32 k-points, spin-polarised, light settings): 81 s on 16 vCPUs (AMD EPYC)"}, {"method": "PBEsol", "program": "our DFT code", "values": {"formation energy": -0.159}, "magnetic_order": "ferromagnetic", "vCPU_hours": 1.1, "longest_run": "Our DFT code, PBEsol single point (68 atoms, 32 k-points, spin-polarised, light settings): 1.7 min on 16 vCPUs (Intel Xeon)"}, {"method": "revPBE", "program": "our DFT code", "values": {"formation energy": -0.12}, "magnetic_order": "ferromagnetic", "vCPU_hours": 1.1, "longest_run": "Our DFT code, revPBE single point (68 atoms, 32 k-points, spin-polarised, light settings): 81 s on 16 vCPUs (AMD EPYC)"}, {"method": "RPBE", "program": "our DFT code", "values": {"formation energy": -0.117}, "magnetic_order": "ferromagnetic", "vCPU_hours": 1.1, "longest_run": "Our DFT code, RPBE single point (68 atoms, 32 k-points, spin-polarised, light settings): 1.8 min on 16 vCPUs (AMD EPYC)"}], "GGAs with dispersion forces": [{"method": "PBE+D3", "program": "our DFT code", "values": {"formation energy": -0.165}, "magnetic_order": "ferromagnetic", "vCPU_hours": 0.62, "longest_run": "Our DFT code, PBE+D3 single point (34 atoms, 64 k-points, spin-polarised, light settings): 35 s on 16 vCPUs (AMD EPYC)"}, {"method": "revPBE+D3", "program": "our DFT code", "values": {"formation energy": -0.178}, "magnetic_order": "ferromagnetic", "vCPU_hours": 0.69, "longest_run": "Our DFT code, revPBE+D3 single point (34 atoms, 64 k-points, spin-polarised, light settings): 51 s on 16 vCPUs (AMD EPYC)"}], "meta-GGAs": [{"method": "LAK", "program": "VASP 6.6.1", "values": {"formation energy": -0.139}, "magnetic_order": "ferromagnetic"}, {"method": "r²SCAN", "program": "our DFT code", "values": {"formation energy": -0.208, "cohesive energy": 4.04}, "magnetic_order": "ferromagnetic", "vCPU_hours": 2.7, "longest_run": "Our DFT code, r²SCAN single point (68 atoms, 64 k-points, spin-polarised): 3.3 min on 16 vCPUs (AMD EPYC)"}, {"method": "r²SCAN+D3", "program": "our DFT code", "values": {"formation energy": -0.225}, "magnetic_order": "ferromagnetic", "vCPU_hours": 2.7, "longest_run": "Our DFT code, r²SCAN+D3 single point (68 atoms, 64 k-points, spin-polarised): 3.6 min on 16 vCPUs (AMD EPYC)"}, {"method": "r²SCAN+D4", "program": "our DFT code", "values": {"formation energy": -0.217}, "magnetic_order": "ferromagnetic", "vCPU_hours": 2.5, "longest_run": "Our DFT code, r²SCAN+D4 single point (68 atoms, 64 k-points, spin-polarised): 3.8 min on 16 vCPUs (AMD EPYC)"}, {"method": "r²SCAN+rVV10", "program": "our DFT code", "values": {"formation energy": -0.21, "cohesive energy": 4.35}, "magnetic_order": "ferromagnetic", "vCPU_hours": 3.6, "longest_run": "Our DFT code, r²SCAN+rVV10 single point (68 atoms, 64 k-points, spin-polarised): 6.0 min on 16 vCPUs (AMD EPYC)"}, {"method": "r²SCAN+rVV10, corrected for spin–orbit coupling", "program": "our DFT code", "structure_from": "r²SCAN+rVV10", "spin_orbit_shift_from": {"formation energy": "r²SCAN+rVV10+SOC in our DFT code"}, "values": {"formation energy": -0.206}, "vCPU_hours": 2.8, "longest_run": "Our DFT code, r²SCAN+rVV10+SOC single point with density of states (17 atoms, 4×4×4 k-mesh, 8×8×8 k-mesh for the density of states): 11 min on 16 vCPUs (AMD EPYC)"}, {"method": "r²SCAN, corrected for spin–orbit coupling", "program": "our DFT code", "structure_from": "r²SCAN", "spin_orbit_shift_from": {"formation energy": "r²SCAN+SOC in our DFT code"}, "values": {"formation energy": -0.205}, "vCPU_hours": 2.6, "longest_run": "Our DFT code, r²SCAN+SOC single point with density of states (17 atoms, 4×4×4 k-mesh, 8×8×8 k-mesh for the density of states): 9.9 min on 16 vCPUs (AMD EPYC)"}], "hybrid functionals": [{"method": "HSE06", "program": "our DFT code", "values": {"formation energy": -0.247}, "magnetic_order": "antiferromagnetic", "vCPU_hours": 22, "longest_run": "Our DFT code, HSE06 single point with band energies (34 atoms, 2×2×2 k-mesh, bands at 6 k-points, spin-polarised): 14 min on 32 vCPUs (AMD EPYC)", "notes_on_the_results": {"notes": ["Its formation energy is from distorted bcc Eu (space group Cmme, antiferromagnetic in the lowest state that our search found in HSE06), hcp Os (space group P6_3/mmc) and rhombohedral Sb (space group R-3m)."]}}, {"method": "HSE06+D3", "program": "our DFT code", "values": {"formation energy": -0.297}, "magnetic_order": "antiferromagnetic, undecided", "vCPU_hours": 18, "longest_run": "Our DFT code, HSE06 single point with band energies (34 atoms, 2×2×2 k-mesh, bands at 5 k-points, spin-polarised): 13 min on 32 vCPUs (AMD EPYC)", "notes_on_the_results": {"notes": ["Its formation energy is from distorted bcc Eu (space group Cmme, antiferromagnetic in the lowest state that our search found in HSE06+D3), hcp Os (space group P6_3/mmc) and rhombohedral Sb (space group R-3m)."]}}, {"method": "HSEsol", "program": "our DFT code", "values": {"formation energy": -0.266}, "magnetic_order": "antiferromagnetic", "vCPU_hours": 32, "longest_run": "Our DFT code, HSEsol single point with band energies (34 atoms, 2×2×2 k-mesh, bands at 6 k-points, spin-polarised): 13 min on 32 vCPUs (AMD EPYC)", "notes_on_the_results": {"notes": ["Its formation energy is from distorted bcc Eu (space group Cmme, antiferromagnetic in the lowest state that our search found in HSEsol), hcp Os (space group P6_3/mmc) and rhombohedral Sb (space group R-3m)."]}}, {"method": "PBE0", "program": "our DFT code", "values": {"formation energy": -0.265}, "magnetic_order": "antiferromagnetic, undecided", "vCPU_hours": 14, "longest_run": "Our DFT code, PBE0 single point (34 atoms, 2×2×2 k-mesh, spin-polarised): 6.3 min on 32 vCPUs (AMD EPYC)", "notes_on_the_results": {"notes": ["Its formation energy is from distorted bcc Eu (space group Cmme, antiferromagnetic in the lowest state that our search found in PBE0), hcp Os (space group P6_3/mmc) and rhombohedral Sb (space group R-3m)."]}}, {"method": "r²SCAN0", "program": "our DFT code", "values": {"formation energy": -0.314}, "magnetic_order": "antiferromagnetic, undecided", "vCPU_hours": 19, "longest_run": "Our DFT code, r²SCAN0 single point (17 atoms, 2×2×2 k-mesh, spin-polarised): 6.9 min on 16 vCPUs (Intel Xeon)", "notes_on_the_results": {"notes": ["Its formation energy is from distorted bcc Eu (space group Cmme, antiferromagnetic in the lowest state that our search found in r²SCAN0), hcp Os (space group P6_3/mmc) and rhombohedral Sb (space group R-3m)."]}}, {"method": "r²SCANh", "program": "our DFT code", "values": {"formation energy": -0.247}, "magnetic_order": "antiferromagnetic", "vCPU_hours": 16, "longest_run": "Our DFT code, r²SCANh single point (34 atoms, 2×2×2 k-mesh, spin-polarised): 6.3 min on 32 vCPUs (AMD EPYC)", "notes_on_the_results": {"notes": ["Its formation energy is from distorted bcc Eu (space group Cmme, antiferromagnetic in the lowest state that our search found in r²SCANh), hcp Os (space group P6_3/mmc) and rhombohedral Sb (space group R-3m)."]}}, {"method": "HSE06, corrected for spin–orbit coupling", "program": "our DFT code", "structure_from": "HSE06", "spin_orbit_shift_from": {"formation energy": "r²SCAN+SOC in our DFT code"}, "values": {"formation energy": -0.242}, "vCPU_hours": 15, "longest_run": "Our DFT code, r²SCAN+SOC single point with density of states (34 atoms, 32 k-points, 256-point k-mesh for the density of states): 58 min on 16 vCPUs (AMD EPYC)", "notes_on_the_results": {"notes": ["Its formation energy is from distorted bcc Eu (space group Cmme, antiferromagnetic in the lowest state that our search found in HSE06), hcp Os (space group P6_3/mmc) and rhombohedral Sb (space group R-3m)."]}}]}, "without_a_value": [{"methods": ["SCAN in VASP"], "why": "Our set-up doesn't run it."}, {"methods": ["B3LYP in our DFT code"], "why": "It ran, and gave no value of this that we count. Its report says: Elemental Sb couldn't be calculated in B3LYP, so there is no formation energy."}, {"methods": ["AM05 in VASP", "BEEF-vdW in VASP", "vdW-DF2 in VASP", "rev-vdW-DF2 in VASP", "optB86b-vdW in VASP", "optB88-vdW in VASP", "vdW-DF-cx in VASP", "vdW-DF3-opt2 in VASP", "rVV10 in VASP", "r²SCAN in VASP"], "why": "It gave no result. The electrons did not reach self-consistency."}, {"methods": ["revTPSS in VASP"], "why": "Our set-up doesn't run it."}, {"methods": ["MS2 in VASP"], "why": "Our set-up doesn't run it."}, {"methods": ["OFR2 in VASP"], "why": "Our set-up doesn't run it."}]}